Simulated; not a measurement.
{"formula": "Tl3MnHf2Se6", "space_group": "C2/m", "property": "orbital make-up of the electronic states", "method": {"name": "r²SCAN+rVV10, with Löwdin's projections of the states", "program": "our DFT code", "known_error": "In our tests on 61 crystals, our DFT code and VASP agreed within 0.05 eV on a centre and 1 point on a share nine times in ten, but another choice of orbitals often changes a share by 10 to 60% of itself, and typically moves a centre by 0.1 eV, or by 0.3 for an early metal's d and 0.7 for a metal's p."}, "notes": ["Our DFT code projects the states on free atoms' orbitals, made orthogonal by Löwdin's method, and our own script averages over energy, so counts and shares are approximate.", "A shell's centre is the mean energy of the middle 80% of its filled states, over all its element's atoms, and its marks are the means around their 10% and 90% points. Its count includes its share of the bonds, so a formally empty shell has one too.", "Energies are from the Fermi level, and states are counted down to −12 eV, or −17 for Tl 6s, Tl 6p, Hf 5d and Se 4p. A shell may have gaps between its marks, so its centre is a mean and needn't be a level. Weight in a distant band can pull a mark far out, and the centre too.", "Densities of states are of both spins, and are converged to about 5%, except beside narrow peaks and in dips. Those at the Fermi level are averaged over about 0.1 eV, so beside a steep edge they take in its tail.", "The rest of the states lies in shells that aren't named, such as most elements' outer s, or in no orbital, as between the atoms. Most metals' empty p shells aren't projected on, so their neighbours' counts and shares take in part of that weight.", "These states are calculated without spin–orbit coupling, which would split Hf 5d, Se 4p and Tl 6p.", "The remaining notes are on the crystal's structure and ground state.", "Without a U, r²SCAN+rVV10 can turn an insulating sulfide or selenide with moments into a metal, as r²SCAN did GaV₄S₈ in our tests, though most such metals had no gap in HSE06 either.", "r²SCAN+rVV10 can give a metal moments that are too large, or that the real one lacks, and can choose the wrong order."], "caution": "The crystal's structure or ground state is in some doubt; see the notes after the results.", "values": {"filled_shells": {"Tl 6s": {"electrons_per_atom": 1.8, "centre_eV": -6.13, "lower_mark_eV": -7.9, "upper_mark_eV": -3.2}, "Tl 6p": {"electrons_per_atom": 1.1, "centre_eV": null, "lower_mark_eV": null, "upper_mark_eV": -0.2}, "Mn 3d": {"electrons_per_atom": 5.3, "centre_eV": -3.95, "lower_mark_eV": -5.0, "upper_mark_eV": -2.0}, "Hf 5d": {"electrons_per_atom": 2.7, "centre_eV": null, "lower_mark_eV": null, "upper_mark_eV": -2.5}, "Se 4p": {"electrons_per_atom": 4.6, "centre_eV": -3.89, "lower_mark_eV": -5.9, "upper_mark_eV": -2.1}}, "states_at_the_fermi_level_per_eV_per_atom": 0.31, "mean_states_per_eV_per_atom_in_ranges_from_the_fermi_level": {"−1.5 to 0 eV": 0.14, "−0.3 to 0 eV": 0.23, "0 to 0.3 eV": 0.45, "0 to 1.5 eV": 0.6}, "shares_at_the_fermi_level_percent": {"Tl 6p": 54, "Hf 5d": 21, "Se 4p": 9, "Mn 3d": 4, "Tl 6s": 2, "the rest": 10}, "states_at_the_fermi_level_per_eV_per_atom_of_its_element": {"Tl 6s": 0.027, "Tl 6p": 0.67, "Mn 3d": 0.14, "Hf 5d": 0.38, "Se 4p": 0.058}}, "structure": {"cell": {"a": 6.571, "b": 11.376, "c": 8.519, "beta": 104.71}, "sites": [["Tl", "2a", 0, 0, 0], ["Tl", "4g", 0, 0.3326, 0], ["Mn", "2d", 0, 0.5, 0.5], ["Hf", "4h", 0, 0.1666, 0.5], ["Se", "4i", 0.2252, 0, 0.6862], ["Se", "8j", 0.2297, 0.3318, 0.6867]], "relaxed_in": "r²SCAN+rVV10", "starting_structure": "a calculated one from the Alexandria database"}, "ground_state": {"method": "r²SCAN+rVV10", "program": "our DFT code", "energy_above_hull_meV_per_atom": 28, "magnetic_order": "ferromagnetic", "kind_of_order_is_decided_in_this_method": false}, "notes_on_the_results": {"notes": ["Part of Tl 6p lies far down, among the s bands, which pull its lower mark down to −13.5 eV, and can pull its centre too, which comes out at −5.06 eV, so neither is given as a value.", "Part of Hf 5d lies far down, among the s bands, which pull its lower mark down to −12.1 eV, and can pull its centre too, which comes out at −4.78 eV, so neither is given as a value.", "Within 1.5 eV of the Fermi level the density of states, per eV and atom and averaged over about 0.1 eV, is highest (0.85) at +0.75 eV. Unaveraged, it is under 0.002, as in a gap or a very light band, from about −1.07 to −0.47 eV.", "The remaining notes are on the crystal's structure and ground state.", "The magnetic order is undecided, since the lowest states are too close to rank with confidence.", "The ground state's Fermi level lies about 0.5 eV above a gap of about 0.6 eV, with 1 electron between them for every 12 atoms."]}, "run_times": {"this_property": ["Our DFT code, r²SCAN+rVV10 single point with density of states, 2 runs (12 atoms, 1,152-point k-mesh for the density of states, spin-polarised): 1.8 min (245 k-points) and 8.3 min (700 k-points) on 16 vCPUs."]}}